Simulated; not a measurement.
{"property": "capture of carriers at a defect's level", "host": "diamond", "formula": "C", "space_group": "Fd-3m", "defect": "B on a site of C next to Ge on a site of C", "symbol": "B_C–Ge_C", "level": "(+1/0)", "series": ["Capture at the levels of B_C–Ge_C in diamond", "Capture at the (+1/0) level of B_C in diamond, alone and with a neighbouring defect", "Capture at the (+1/0) level of Ge_C in diamond, alone and with a neighbouring defect"], "method": "Every value is calculated by DFT, and not measured, in our plane-wave PAW DFT code. Each is under its method's name: the screened hybrid HSE06; DD-r²SCAN, which is r²SCAN with a share of 1/ε∞ = 0.173 of unscreened exact exchange; the middle-range hybrid HISS; or plain r²SCAN, whose gap is too narrow. The cell has 216 sites, on r²SCAN's lattice, with a shifted 2×2×2 k-mesh and smooth cutoffs centred on 390 eV (HSE06, DD-r²SCAN, HISS and r²SCAN). Each charge's start came from a search of many sites, shapes and spins in r²SCAN and HSE06, on an earlier build. HSE06 relaxed those starts. To find two states that a downhill path joins, one charge's structure is then given the other charge and relaxed. Each method relaxed both states at those spins, and followed each along the line through the minima, with closed shells kept unpolarised. Lower electronic states were searched for at both minima's structures, and not at the other points. The points take a looser SCF tolerance than the default, which moved a test's energy by under 0.2 meV. Where the carrier leaves its orbital on the defect, the difference of the two curves is extended as a straight line. Levels have Kumagai and Oba's correction (Phys. Rev. B 89, 195205), and count from that method's own band edges. Cross-sections follow Alkauskas, Yan and Van de Walle (Phys. Rev. B 90, 075202), on each method's anharmonic curves. All take HSE06's electron–phonon coupling with the bands within 26 meV of the edge, uncorrected for the cell's charge, and a point charge's Sommerfeld factor at HSE06's harmonic mean mass. That analysis is by our own code. There is no spin–orbit coupling, dispersion term, vibrational entropy or narrowing of the gap by vibrations.", "lab_check": {"result": "This kind missed most of the marks that were set before it was compared with measurements. Only its levels passed. The figures are HSE06's, mostly for Si, Ge and GaN, and no gate oxide or silicon nitride was checked.", "levels": "Passed in HSE06 and DD-r²SCAN, and missed in the other two. 55 of 57 were found, and missed by 0.13 eV on average (10% of the gap), and by up to 0.67. DD-r²SCAN's missed by 0.13, HISS's by 0.18 and r²SCAN's by 0.28. Differences within a host missed by 0.14 eV, which is 90% of their mean size, though those over 0.2 eV had the right sign in 93% of pairs. The only three in oxides (Ga₂O₃ and ZnO) were all about 0.4 eV too shallow (34 to 71% of their depth). HSE06's gaps of GaN and AlN are 8% too narrow, and the other hybrids' 5 to 16% too wide. Oxides' gaps may be further off.", "relaxation_energies": "Missed. 20 were too large by 0.17 eV on average (53% of the measured mean), as an offset and not a factor, and the other hybrids' were larger still. In GaN about 0.07 eV of that comes from how the measured ones are defined. Changes within a host were good to 28%, and those over 0.1 eV had the right sign in 96% of pairs. Ten phonon energies were 37% too low, largely as they leave out the ions beyond the cell.", "light": "Missed. All 16 energies were too low, by 0.45 eV on average (17%; DD-r²SCAN's missed by 12% and HISS's by 11%) and by up to 1.3 in ZnO, though changes over 0.2 eV within a host all had the right sign. Ten widths in GaN were within 11% on average, but their order was unreliable.", "cross_sections": "Missed badly. 30 of 44 got a value. The 16 that release under three times their relaxation energy were off by a median factor of 10, and by up to 10⁵. The other 14 were off by a median factor of about 6,000, and by up to 10¹⁰ or more, nearly all too low, as were all 7 at attractive centres.", "barriers": "Missed. The cross-sections' own had a value for only 11, which missed by 0.02 eV on average, or as much as their size. Of the 16 classical barriers on the curves, 8 were under 0.1 eV, and the rest were 0.12 to 2.3 eV. So a high barrier or a small cross-section here doesn't show that the real capture is slow."}, "known_error": "A random sample, of 69 levels of 25 defects, was repeated in HSE06 in a cell about twice as large, at one k-point. In gaps over 2 eV the levels moved by 0.3% of the gap on average, the relaxation energies by 1.5% of their mean and the barriers by 5% of theirs. In narrower gaps those were 1.3%, 7% and 27%, the last mostly in a few cases. Cross-sections typically moved under twofold, but at worst by over 10⁵ (in Ge). By the later, fuller set of those repeats, about one in nine distances between the minima, and one in seven Huang–Rhys factors, moved by 10% or more. Searching 26 crossings in all coordinates changed their barriers by about 20% of their mean, and lowered 5 by over 0.1 eV. In a small cell, VASP's HSE06 repeated 172 sums of the two relaxation energies to 0.3% of their mean in the wider gaps, and to 0.5% in the narrower. In one more it ended in another electronic state, and was 55% higher. A barrier that rests on an extended curve is rough. Searching 61 defects again, with three times the random moves, found a lower state at 7 of their 183 stable charges (4%).", "definitions": "Q is the mass-weighted distance along the straight line from the higher charge's minimum (x = 0) to the lower's (x = 1). A charge's relaxation energy is its energy at the other's structure above its own minimum. Its phonon energy is from the cell's curvature along Q about that minimum, and its Huang–Rhys factor counts the phonons in its relaxation. A barrier on the curves is the least classical energy at which the two states meet, with the carrier at its band's edge. Tunnelling or a crossing off the line can make a real activation energy far lower, and a repulsive centre's field adds to it. Marcus's is (released − λ)²/4λ, for the mean relaxation energy λ, where the two are within twofold. A capture is inverted if it releases more than the final charge's relaxation energy. Light's energies are vertical ones, between the level and that band's edge. They're given where they lie in the gap and both charges keep the carrier on the defect, and don't show that it glows. A width is at half height, for a Gaussian. It takes one vibration along the line for all those in the cell, and so is narrower than they would give wherever soft and stiff ones both take part. A cross-section is for direct capture by many phonons alone, into one final structure, and is the coefficient over √(3kT/m), with the density-of-states mass. It leaves out capture through excited or hydrogen-like states, other vibrations, Auger capture and light, so a real one can be far larger. The carrier is taken to be in its band, though many oxides trap holes by themselves. A host's atom between the sites, with an empty site beside it, has sometimes just swung aside by about 1 Å, with its bonds whole. A small v is a vacancy.", "band_gap_eV": {"HSE06": 5.29, "DD-r²SCAN": 5.59, "HISS": 6.02, "r²SCAN": 4.36}, "level_above_valence_band_eV": {"HSE06": 0.49, "DD-r²SCAN": 0.53, "HISS": 0.65, "r²SCAN": 0.09}, "distance_between_the_minima_u½Å": {"HSE06": 0.53, "DD-r²SCAN": 0.5, "HISS": 0.55, "r²SCAN": 0.43}, "longest_move_of_an_atom_Å": {"HSE06": 0.11, "DD-r²SCAN": 0.1, "HISS": 0.12, "r²SCAN": 0.08}, "states": [{"charge": 1, "net_spin_μB": 0, "structure_in_HSE06": "One B lies 0.45 Å from a 4-fold site of C, with 3 C at 1.53 Å and 1 Ge at 1.96 Å. One Ge lies on a 4-fold site of C, with 3 C at 1.78 Å and 1 B at 1.96 Å. Those two atoms are 1.96 Å apart.", "relaxation_energy_eV": {"HSE06": 0.37, "DD-r²SCAN": 0.35, "HISS": 0.45, "r²SCAN": 0.23}, "phonon_energy_meV": {"HSE06": 104, "DD-r²SCAN": 105, "HISS": 109, "r²SCAN": 102}, "Huang_Rhys_factor": {"HSE06": 3.5, "DD-r²SCAN": 3.3, "HISS": 4.1, "r²SCAN": 2.3}}, {"charge": 0, "net_spin_μB": 1, "structure_in_HSE06": "One B lies 0.34 Å from a 4-fold site of C, with 3 C at 1.54 Å and 1 Ge at 1.86 Å. One Ge lies on a 4-fold site of C, with 3 C at 1.78 Å and 1 B at 1.86 Å. Those two atoms are 1.86 Å apart.", "relaxation_energy_eV": {"HSE06": 0.45, "DD-r²SCAN": 0.43, "HISS": 0.53, "r²SCAN": 0.31}, "phonon_energy_meV": {"HSE06": 120, "DD-r²SCAN": 123, "HISS": 126, "r²SCAN": 121}, "Huang_Rhys_factor": {"HSE06": 3.7, "DD-r²SCAN": 3.5, "HISS": 4.2, "r²SCAN": 2.6}}], "electron_capture": {"reaction": "B_C–Ge_C(+1) + e⁻ → B_C–Ge_C(0)", "centre": "attractive", "energy_released_eV": {"HSE06": 4.81, "DD-r²SCAN": 5.06, "HISS": 5.37, "r²SCAN": 4.27}, "barrier_on_the_curves_eV": {"HSE06": "over 2.5", "DD-r²SCAN": "over 2.5", "HISS": "over 2.5", "r²SCAN": "over 2.5"}, "Marcus's_barrier_eV": {"HSE06": "over 2.5", "DD-r²SCAN": "over 2.5", "HISS": "over 2.5", "r²SCAN": "over 2.5"}, "emitted_light_eV": {"HSE06": 4.36, "DD-r²SCAN": 4.63, "HISS": 4.84, "r²SCAN": 3.96}, "its_width_at_0_K_eV": {"HSE06": 0.55, "DD-r²SCAN": 0.54, "HISS": 0.6, "r²SCAN": 0.47}, "absorbed_light_that_frees_the_carrier_eV": {"HSE06": 5.18, "DD-r²SCAN": 5.41, "HISS": 5.82}, "doubts_on_the_cross_section": "In HSE06 the capture releases over three times its relaxation energy, where one vibration gives far too little, and other routes usually take over. An attractive centre often captures much faster through its hydrogen-like states.", "direct_multiphonon_cross_section_at_300_K_cm²": {"HSE06": "under 1e-24", "DD-r²SCAN": "under 1e-24", "HISS": "under 1e-24", "r²SCAN": "under 1e-24"}, "in_HSE06": {"coupling_eV_per_u½Å": 0.066, "coupling_taken_at": "B_C–Ge_C(0)", "Sommerfeld_factor_at_300_K": 17.0}}, "hole_capture": {"reaction": "B_C–Ge_C(0) + h⁺ → B_C–Ge_C(+1)", "centre": "neutral", "energy_released_eV": {"HSE06": 0.49, "DD-r²SCAN": 0.53, "HISS": 0.65, "r²SCAN": 0.09}, "barrier_on_the_curves_eV": {"HSE06": 0.01, "DD-r²SCAN": 0.03, "HISS": 0.03, "r²SCAN": 0.03}, "Marcus's_barrier_eV": {"HSE06": 0.0, "DD-r²SCAN": 0.01, "HISS": 0.01, "r²SCAN": 0.03}, "emitted_light_eV": {"HSE06": 0.12, "DD-r²SCAN": 0.18, "HISS": 0.2}, "absorbed_light_that_frees_the_carrier_eV": {"HSE06": 0.93, "DD-r²SCAN": 0.96, "HISS": 1.18, "r²SCAN": 0.4}, "direct_multiphonon_cross_section_at_300_K_cm²": {"HSE06": 2.3e-14, "DD-r²SCAN": 1.9e-14, "HISS": 2e-14, "r²SCAN": 8.6e-15}, "its_range_among_the_hybrids_in_decades": 0.1, "in_HSE06": {"coupling_eV_per_u½Å": 0.23, "coupling_taken_at": "B_C–Ge_C(+1)", "Sommerfeld_factor_at_300_K": 1.0, "coefficient_at_300_K_cm³_per_s": 3.4e-07, "cross_section_cm²": {"150 K": 3.2e-14, "450 K": 1.9e-14}, "its_activation_energy_near_300_K_eV": -0.01}}, "agreement_between_methods": {"the_level_lies": {"in the gap's lower half": "HSE06, DD-r²SCAN, HISS and r²SCAN"}, "the_lower_barrier_on_the_curves_is": {"the hole's": "HSE06, DD-r²SCAN, HISS and r²SCAN"}, "the_electron's_capture_is": {"inverted": "HSE06, DD-r²SCAN, HISS and r²SCAN"}, "the_hole's_capture_is": {"inverted": "HSE06, DD-r²SCAN and HISS", "not inverted": "r²SCAN"}, "range_of_λ_among_the_hybrids_as_percent_of_its_mean": 23}, "atoms_in_HSE06": {"orbital_that_takes_the_carrier": "By Löwdin's projections at x = 0.5 and one k-point, which can make like atoms differ, it has 25% on B1 (mostly p) and 18% on Ge1 (mostly p), and 7% on the half of the atoms that is furthest from the defect.", "bonds_and_near_distances_that_change_most_Å_from_+1_to_0": ["B1–Ge1 1.964 → 1.863", "C7–C3 1.595 → 1.544", "C8–C1 1.595 → 1.544", "C2–C9 1.595 → 1.544", "C5–C11 1.542 → 1.523", "C6–C10 1.542 → 1.523"], "columns": "atom | place at x = 0, in Å from the defect's middle | move to x = 1, in Å | moments at x = 0 and 1, in μB", "nearest_atoms": ["B1 | -0.57 0.57 0.57 | 0.06 -0.06 -0.06 | 0.00 0.20", "Ge1 | 0.57 -0.57 -0.57 | 0.01 -0.01 -0.01 | 0.00 0.22", "C1 | 0.65 1.22 1.22 | -0.03 0.03 0.03 | 0.00 0.05", "C2 | -1.22 1.22 -0.65 | -0.03 0.03 0.03 | 0.00 0.05", "C3 | -1.22 -0.65 1.22 | -0.03 0.03 0.03 | 0.00 0.05", "C4 | 1.58 -1.58 0.47 | 0.01 -0.01 -0.02 | 0.00 0.03", "C5 | -0.48 -1.58 -1.58 | 0.02 -0.01 -0.01 | 0.00 0.03", "C6 | 1.58 0.48 -1.58 | 0.01 -0.02 -0.01 | 0.00 0.03", "C7 | -2.11 0.32 2.11 | 0.00 -0.02 0.00 | 0.00 0.04", "C8 | -0.32 2.11 2.11 | 0.02 0.00 0.00 | 0.00 0.04", "C9 | -2.11 2.11 0.32 | 0.00 0.00 -0.02 | 0.00 0.04", "C10 | 2.39 -0.56 -2.39 | 0.01 0.00 -0.01 | 0.00 0.01", "C11 | 0.56 -2.39 -2.39 | 0.00 -0.01 -0.01 | 0.00 0.01"]}, "curves_in_HSE06": {"columns": "x | Q in u½Å | the cell's energy in eV above its own minimum, of B_C–Ge_C(+1) | of B_C–Ge_C(0). Brackets mark a point that the curve leaves out, as one charge's electrons are changing their state there or before it, and a dash one that wasn't obtained.", "points": ["-2.82 | -1.49 | 2.583 | 5.253", "-2.04 | -1.08 | 1.388 | 3.541", "-1.31 | -0.69 | 0.591 | 2.171", "-0.62 | -0.33 | 0.136 | 1.126", "0.00 | 0.00 | 0.000 | 0.448", "0.25 | 0.13 | 0.022 | 0.257", "0.50 | 0.26 | 0.091 | 0.116", "0.75 | 0.40 | 0.205 | 0.030", "1.00 | 0.53 | 0.366 | 0.000", "1.55 | 0.82 | 0.884 | 0.150", "2.09 | 1.10 | (1.624) | 0.614", "2.62 | 1.38 | (2.494) | 1.413", "3.16 | 1.67 | (3.359) | 2.528"]}, "host_crystal": {"primitive_cell_Å": ["0.0000 1.7799 -1.7799", "-1.7799 -1.7799 0.0000", "0.0000 1.7799 1.7799"], "supercell_matrix": [[-3, 0, 3], [-3, 0, -3], [-3, -6, -3]], "nearest_image_Å": 10.7, "means_over_directions_in_r²SCAN": {"optical_permittivity": 5.78, "static_permittivity": 5.78}, "masses_of_one_band_and_valley_in_HSE06": {"electron": {"density_of_states": 0.48, "harmonic_mean": 0.37}, "hole": {"density_of_states": 0.61, "harmonic_mean": 0.33}}}, "run_times": ["HSE06 relaxation and search for lower electronic states in our DFT code, 3 runs (216 atoms): 22 to 27 s each on one H100.", "HSE06 in our DFT code: both charges' relaxations, the points of both curves, and the searches for lower electronic states (216 atoms): 177 s on one H100.", "HSE06 relaxation of the perfect supercell, and band edges in the primitive cell, in our DFT code (216 atoms): 9 s on one H200.", "HSE06 electron–phonon couplings with the band edges in our DFT code (216 atoms): 102 s on one H100.", "DD-r²SCAN in our DFT code: both charges' relaxations, the points of both curves, and the searches for lower electronic states (216 atoms): 232 s on one H100.", "DD-r²SCAN relaxation of the perfect supercell, and band edges in the primitive cell, in our DFT code (216 atoms): 15 s on one H200.", "HISS in our DFT code: both charges' relaxations, the points of both curves, and the searches for lower electronic states (216 atoms): 245 s on one H100.", "HISS relaxation of the perfect supercell, and band edges in the primitive cell, in our DFT code (216 atoms): 27 s on one H200.", "r²SCAN in our DFT code: both charges' relaxations, the points of both curves, and the searches for lower electronic states (216 atoms): 1,411 s on 32 vCPUs (AMD EPYC 9755).", "r²SCAN relaxation of the perfect supercell, and band edges in the primitive cell, in our DFT code (216 atoms): 27 s on 32 vCPUs (Intel Xeon)."]}